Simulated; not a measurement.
{"formula": "NaRuCl6", "space_group": "R-3m", "property": "magnetic ground state among collinear orders", "method": {"name": "r²SCAN+rVV10", "program": "dft", "known_error": "On insulators without a U in our tests, it told rightly whether a magnet has a net moment or is an antiferromagnet in 124 of 135, missed measured ordered moments by 0.4 μB on average, and gave an order to 9 of 22 that really have none. Its competing phases and elements may have used any of our builds. Put on one zero, their energies agreed within 0.13 meV per atom in nine of ten, but about one magnetic run in fifty ended in another state."}, "notes": ["The moments are spins alone, and a site's is that within a sphere whose radius is about 0.4 of its atom's shortest bond. That holds only a third to three quarters of a 4d or 5d ion's spin.", "Without a U, the gap in r²SCAN+rVV10 of a compound with moments on an open d shell can be several times too narrow."], "caution": "Some of these results are doubtful; see the notes after them.", "values": {"magnetic_order": "antiferromagnetic", "kind_of_order_is_decided_in_this_method": true, "net_moment_μB_per_formula_unit": 0.0, "site_moments_μB": {"Ru": [1.82, -1.82], "Cl": [0.09, -0.09]}, "list_of_orders": [{"order": "the ground state's order (spins opposed in all of the Ru–Ru pairs at 6.45 Å)", "energy_meV_per_magnetic_atom": -8.3}, {"order": "spins opposed in 2/3 of the Ru–Ru pairs at 6.45 Å", "energy_meV_per_magnetic_atom": -7.7}, {"order": "spins opposed in 1/3 of the Ru–Ru pairs at 6.45 Å", "energy_meV_per_magnetic_atom": -5.8}, {"order": "parallel spins", "energy_meV_per_magnetic_atom": 0}]}, "structure": {"cell": {"a": 10.382, "c": 7.158}, "sites": [["Na", "3a", 0, 0, 0], ["Ru", "3b", 0, 0, 0.5], ["Cl", "18h", 0.1041, 0.8959, 0.6869]], "relaxed_in": "r²SCAN+rVV10", "starting_structure": "a calculated one, made by putting other elements into a structure from the Materials Project or the Crystallography Open Database and relaxing it with the learned potential PET-OMat"}, "ground_state": {"method": "r²SCAN+rVV10", "program": "dft", "energy_above_hull_meV_per_atom": 58}, "notes_on_the_results": {"notes": ["By their coarse meshes of k-points, the list's energies can be several meV off.", "Spins are opposed in all of the Ru–Ru pairs at 6.45 Å and in all at 7.16 Å. The spins form alternating (001) layers, 2.4 Å apart. With its spins parallel, the net moment is 3.00 μB per formula unit, which counts the spin outside the spheres too.", "This is the lowest state found from nine collinear starts. The list's distances and energies, per Ru, are from rougher runs with fewer k-points, on the structure relaxed from parallel spins. With the two compared states relaxed and with the full k-points, this state lies 8.3 meV per Ru below parallel spins. The list leaves out the state without moments, which lies at +1049.", "The ground state leaves out spin–orbit coupling, which is strong on Ru, and can change or remove the moments, and with them the order and any gap."]}}